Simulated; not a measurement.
{"material": "amorphous W₇₀Si₃₀", "family": "amorphous metals", "design": {"base": "W", "second": "Si", "second_percent": 30, "third": null, "third_percent": 0, "fourth": null, "fourth_percent": 0}, "nominal_atomic_percent": {"Si": 30.0, "W": 70.0}, "method": "One cell of this glass, which learned potentials quenched from the melt and DFT then relaxed. One cell's values scatter about the glass's. So fast a quench leaves more disorder than a real glass has, and the composition may really crystallise or unmix. VASP then calculated the cells in r²SCAN at one k-point, without spin. A cell counts as relaxed if no force is over 0.15 eV/Å. For the moduli, our DFT code relaxed the atoms of this cell further, to a tolerance of 0.01 eV/Å, in r²SCAN at one k-point, at VASP's volume and with spin treated as in VASP. No atom moved by more than 0.03 Å. Our DFT code then relaxed the atoms again under each of six strains, at ±1%. A cell gives no moduli if an atom then moves by over 0.15 Å. One k-point is coarse for a metal, so a finer mesh could move the moduli either way. The moduli are Voigt's averages, an upper bound. Neighbours are counted within the mean of their solid-angle shells, and their means are over the atoms. The mean bond length averages each kind of bond's median. The formation energy is from the elements' crystals and molecules, whose runs had their own cutoff and k-meshes, with no correction.", "check_against_measurements": {"summary": "Against measurements on amorphous metals, this method's mean error, and its root-mean-square error in a change, were: density 3% high and 9% (31 cases); Young's modulus 9% low and 17% (58 cases, and 2 with no value). Over amorphous materials of all sorts, they were 1% high and 2% for 50 bond lengths, and 1% high and 13% for 53 coordination numbers. No formation energy or thermal conductivity was compared. Magnetisations were compared almost only for alloys rich in Fe, Co and Ni. The spins start parallel, so a dilute alloy can keep a moment here and really be no ferromagnet, as Co₄₅Y₅₅ did, with 0.12 T. Moduli for which DFT relaxed the atoms under strain, as here, weren't compared with measurements. In those that were, a learned potential proposed how the atoms shift, which relaxes them less fully, and so gives stiffer values. So this record's method is probably further below measured moduli, on average, than that comparison shows.", "properties": {"density": {"bar": "missed, with an error in a change of 9%, against a bar of 5.5% and 80% for predicting no change", "least_change_taken_as_resolved": "10%"}, "Young's modulus": {"bar": "unchecked", "least_change_taken_as_resolved": "22%"}}}, "atoms_in_the_cell": {"Si": 30, "W": 70}, "density_g_per_cm3": 14.931, "youngs_modulus_gpa": 188.798, "mean_coordination": 12.16, "mean_bond_length_angstrom": 2.802, "formation_energy_ev_per_atom": 0.152, "bulk_modulus_gpa": 244.188, "shear_modulus_gpa": 68.847, "failures": [], "structure_from_the_learned_potential": {"cubic_cell_side_angstrom": 11.508, "positions_angstrom": {"Si": [[6.003, 5.737, 5.86], [10.97, 10.058, 11.447], [2.753, 8.031, 5.793], [0.506, 7.179, 8.539], [6.169, 2.579, 3.518], [2.895, 8.096, 10.682], [0.387, 2.441, 7.188], [2.437, 6.073, 3.958], [8.712, 0.183, 6.336], [7.812, 2.276, 1.02], [3.506, 4.658, 8.75], [6.934, 11.487, 2.357], [10.103, 0.669, 9.966], [1.247, 2.826, 0.25], [6.0, 10.184, 0.335], [4.286, 5.853, 1.854], [3.018, 2.956, 6.792], [4.403, 2.852, 2.006], [9.897, 4.376, 8.025], [5.149, 1.884, 9.482], [2.172, 11.088, 3.46], [6.318, 4.229, 10.364], [11.085, 7.493, 1.987], [8.079, 5.738, 9.18], [9.455, 5.929, 4.784], [2.158, 0.088, 8.567], [5.985, 9.421, 4.262], [11.233, 10.468, 4.931], [9.486, 0.991, 2.825], [7.637, 8.938, 10.235]], "W": [[2.305, 2.478, 9.258], [2.021, 9.662, 1.101], [0.395, 7.623, 11.116], [3.841, 3.321, 11.126], [6.068, 6.857, 3.256], [3.804, 10.378, 5.211], [9.819, 9.72, 2.276], [2.922, 7.174, 8.321], [2.769, 1.078, 1.464], [2.01, 6.863, 1.474], [4.264, 0.808, 7.246], [8.677, 4.552, 11.421], [10.298, 8.153, 4.423], [5.647, 1.2, 0.395], [9.279, 7.74, 0.191], [1.233, 8.574, 3.746], [0.987, 0.484, 10.783], [10.233, 2.056, 0.591], [8.45, 10.907, 8.664], [8.368, 10.546, 4.248], [7.434, 4.627, 4.284], [10.364, 3.922, 5.614], [6.45, 4.393, 1.6], [1.062, 4.76, 7.854], [6.468, 10.173, 6.751], [9.391, 9.391, 6.601], [11.153, 11.367, 7.694], [0.282, 2.647, 2.857], [5.132, 7.949, 6.408], [9.272, 3.651, 2.689], [3.624, 10.732, 10.895], [5.99, 0.481, 4.862], [4.631, 8.258, 0.925], [11.158, 4.911, 0.877], [5.685, 5.923, 8.399], [9.897, 6.745, 7.175], [7.738, 7.746, 5.121], [4.517, 10.771, 2.407], [1.202, 9.56, 9.537], [3.478, 5.486, 6.281], [0.033, 5.534, 3.427], [4.447, 4.512, 3.996], [0.219, 0.042, 1.986], [5.232, 8.45, 9.58], [7.283, 8.888, 2.076], [0.748, 6.449, 5.84], [8.696, 6.379, 2.387], [2.29, 4.171, 2.117], [1.694, 5.167, 10.559], [8.174, 2.161, 5.01], [6.774, 6.719, 0.073], [4.319, 5.925, 10.835], [3.799, 8.243, 3.395], [0.619, 8.994, 6.809], [1.515, 3.686, 4.977], [6.004, 11.024, 9.494], [5.461, 3.118, 5.982], [3.579, 1.778, 4.215], [6.831, 1.45, 7.519], [11.067, 3.085, 9.807], [9.44, 2.026, 7.735], [10.493, 5.807, 9.871], [7.857, 2.086, 10.02], [1.799, 0.649, 6.023], [7.504, 7.903, 7.924], [7.607, 4.131, 7.106], [8.4, 10.988, 0.046], [10.062, 8.758, 9.183], [3.625, 9.724, 7.862], [10.783, 1.374, 5.035]]}}, "structure_relaxed_by_dft": {"cubic_cell_side_angstrom": 11.51, "positions_angstrom": {"Si": [[5.873, 5.79, 5.742], [10.947, 10.054, 11.46], [2.723, 8.121, 5.764], [0.495, 7.284, 8.464], [5.999, 2.55, 3.647], [2.875, 8.102, 10.689], [0.464, 2.44, 7.245], [2.385, 6.019, 3.919], [8.474, 0.214, 6.238], [7.781, 2.257, 1.096], [3.453, 4.648, 8.74], [6.816, 0.013, 2.461], [10.099, 0.62, 10.098], [1.233, 2.81, 0.221], [6.001, 10.27, 0.407], [4.286, 5.798, 1.733], [3.105, 2.95, 6.845], [4.365, 2.826, 2.005], [10.011, 4.364, 7.902], [5.216, 2.0, 9.585], [1.974, 11.327, 3.634], [6.309, 4.229, 10.404], [11.096, 7.25, 1.9], [8.006, 5.399, 9.056], [9.366, 5.667, 4.77], [2.414, 0.125, 8.867], [6.095, 9.431, 4.34], [11.189, 10.227, 4.496], [9.437, 1.342, 2.993], [7.619, 9.118, 10.221]], "W": [[2.255, 2.513, 9.215], [1.915, 9.704, 1.208], [0.362, 7.582, 11.066], [3.79, 3.398, 11.136], [6.079, 6.89, 3.16], [3.874, 10.459, 5.25], [9.892, 9.317, 2.194], [2.918, 7.191, 8.294], [2.702, 1.051, 1.518], [2.053, 6.857, 1.413], [4.41, 0.871, 7.364], [8.695, 4.535, 11.389], [10.236, 7.901, 4.399], [5.593, 1.239, 0.467], [9.251, 7.73, 0.036], [1.219, 8.344, 3.654], [0.963, 0.46, 10.925], [10.21, 2.079, 0.673], [8.499, 10.998, 8.634], [8.593, 10.616, 4.075], [7.239, 4.624, 4.085], [10.559, 3.68, 5.483], [6.399, 4.373, 1.513], [1.01, 4.817, 7.896], [6.449, 10.159, 6.919], [9.481, 9.521, 6.484], [11.411, 11.484, 8.06], [0.288, 2.616, 2.888], [5.112, 7.988, 6.412], [9.248, 3.837, 2.665], [3.663, 10.573, 11.012], [6.062, 0.494, 4.961], [4.635, 8.279, 0.886], [11.171, 4.838, 0.813], [5.647, 5.843, 8.322], [9.944, 6.801, 7.08], [7.723, 7.627, 5.21], [4.408, 10.718, 2.541], [1.235, 9.577, 9.563], [3.442, 5.48, 6.277], [11.5, 5.418, 3.427], [4.393, 4.579, 3.937], [11.353, 11.481, 2.223], [5.309, 8.429, 9.441], [7.272, 8.928, 2.051], [0.784, 6.446, 5.829], [8.672, 6.431, 2.346], [2.272, 4.134, 2.09], [1.66, 5.154, 10.573], [8.192, 2.278, 4.992], [6.786, 6.834, 0.061], [4.328, 6.002, 10.726], [3.826, 8.212, 3.395], [0.561, 9.114, 6.677], [1.654, 3.633, 4.985], [6.007, 11.1, 9.531], [5.519, 3.259, 6.115], [3.56, 1.813, 4.196], [6.893, 1.615, 7.606], [10.988, 3.02, 9.783], [9.471, 2.026, 7.689], [10.439, 5.852, 9.781], [7.882, 2.001, 10.115], [1.91, 0.604, 6.239], [7.634, 7.763, 8.049], [7.892, 4.583, 6.667], [8.394, 11.063, 0.196], [10.09, 8.873, 9.056], [3.611, 9.721, 7.867], [10.994, 1.099, 5.156]]}}, "run_times": ["tight r²SCAN relaxation in our DFT code, 6 runs (100 atoms): 20 to 40 s each on 16 vCPUs (AMD EPYC, Intel Xeon).", "r²SCAN relaxations in our DFT code at a strain of each sign, 21 runs (100 atoms): 39 to 146 s each on 16 vCPUs (AMD EPYC, Intel Xeon)."]}